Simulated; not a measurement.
{"formula": "BaNiSi2", "space_group": "Pmmn", "property": "surface energy and work function", "of": {"face": "(0 0 1)", "termination": "Ba, with 2 Si at 1.74 Å beneath it as cut"}, "method": {"name": "r²SCAN on a slab", "program": "dft", "known_error": "In our r²SCAN tests, work functions were 0.2 eV too low on average and up to 0.7 (37 faces of 16 crystals), and five elements' mean surface energies within 21% of measurement; compounds' are untested."}, "notes": ["Those differ slightly, which adds to the error of any difference between the runs, and can by itself fail a check.", "The slab has no spin, so any moment that Ni would take up at the face is left out.", "The surface stress is rough: in our test on one face of a metal, it went from 0.8 to 1.9 N/m with the mesh and the thickness.", "The slab is bare and stoichiometric. A learned potential (PET-OMat) chose its cut and starting positions, from which r²SCAN relaxed it. A reconstruction may have been missed, and no other thickness was tried."], "values": {"surface_energy_J_per_m2": 0.6, "work_function_eV": 1.46, "tensile_surface_stress_averaged_over_directions_N_per_m": 0.6, "outer_atoms_move_out_from_slab_middle_A": {"Ba": -0.11}}, "structure": {"origin_choice": 2, "cell": {"a": 3.932, "b": 6.473, "c": 6.508}, "sites": [["Ba", "2a", 0.25, 0.25, 0.113], ["Ni", "2b", 0.25, 0.75, 0.4275], ["Si", "4e", 0.25, 0.0555, 0.6197]], "relaxed_in": "r²SCAN", "starting_structure": "a calculated one from the Alexandria database", "slab": {"atoms": 16, "thickness_A": 13.0, "surface_cell": {"a": 3.93, "b": 6.47, "gamma": 90.0}}}, "ground_state": {"method": "r²SCAN", "program": "dft", "energy_above_hull_meV_per_atom": 0, "magnetic_order": "none"}, "notes_on_the_results": {"notes": ["The cut breaks 15.7 Ba–Ba (4.06 Å) and 15.7 Ba–Si (3.45 Å) bonds per nm², besides 15.7 Ba–Ni (4.03 Å) contacts, for the two new faces together."]}, "run_times": {"this_property": ["The learned potential PET-OMat, first guess at the structure, which DFT may not use (8 atoms): 11 s on 4 vCPUs (AMD EPYC).", "The learned potential PET-OMat, screening and relaxations of candidate slabs, 3 runs (at most 112 atoms): from 24 s (1 face) to 1.8 min (13 faces) on 16 vCPUs (Intel Xeon), summing to 2.6 min.", "r²SCAN relaxation in a fixed cell (16 atoms, 60 k-points, cell with vacuum, 4 steps): 52 s on 4 vCPUs (Intel Xeon 6975P-C).", "r²SCAN single point (16 atoms, 126 k-points, cell with vacuum): 40 s on 4 vCPUs (AMD EPYC 9R45).", "r²SCAN single point (8 atoms, 1,260 k-points): 19 s on 4 vCPUs (AMD EPYC 9R45).", "r²SCAN relaxation in a fixed cell, 2 runs (cell with vacuum): 19 s (16 atoms, 60 k-points, 4 steps) and 59 s (24 atoms, 40 k-points, 6 steps) on 16 vCPUs (Intel Xeon).", "r²SCAN single point, 4 runs: from 14 s (8 atoms, 1,386 k-points) to 52 s (24 atoms, 84 k-points, cell with vacuum) on 16 vCPUs (Intel Xeon), summing to 1.9 min.", "Together these used 1.7 vCPU-hours.", "These runs were for 3 cuts of its faces together."]}}